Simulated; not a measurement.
{"formula": "Ca2AuZn2", "space_group": "C2/m", "property": "Mössbauer parameters", "of": {"nucleus": "197Au"}, "method": {"name": "r²SCAN", "program": "dft", "known_error": "Those of linear gold(I) were 11 to 38% too small, and those of square-planar gold(III) up to 1.9 mm/s off, most of all where the measured one is near zero."}, "notes": ["Spin–orbit coupling is left out, which can move the gradients at and beside Au. In our tests it moved some heavy elements' by next to nothing, and Bi's in Bi₂Se₃ by over half.", "Where the asymmetry is near 1, the signs and Vzz's axis say little.", "The line was fitted to shifts from −1.47 to +2.45 mm/s, so one outside that range may be further off."], "structure": {"cell": {"a": 10.693, "b": 4.402, "c": 10.983, "beta": 116.19}, "sites": [["Ca", "4i", 0.0141, 0, 0.3365], ["Ca", "4i", 0.1985, 0, 0.1173], ["Au", "4i", 0.2788, 0, 0.6611], ["Zn", "4i", 0.3586, 0, 0.4449], ["Zn", "4i", 0.4903, 0, 0.11]], "relaxed_in": "r²SCAN", "starting_structure": "a calculated one from the Alexandria database"}, "values": {"sites": {"Au": {"isomer_shift_mm_per_s": null, "quadrupole_splitting_mm_per_s": 1.42, "Vzz_1e21_V_per_m2": 11.9, "asymmetry": 0.88, "Vzz_axis": "towards a neighbouring Zn"}}}, "ground_state": {"method": "r²SCAN", "program": "dft", "energy_above_hull_meV_per_atom": 40, "magnetic_order": "none"}, "notes_on_the_results": {"notes": ["The parameters are for atoms at rest. Velocities are for the γ ray of 77.3 keV. The splitting has the sign of eQVzz, for the ground level's tabulated quadrupole moment Q of +547 mb (Stone, IAEA, INDC(NDS)-0833, 2021).", "At Au the isomer shift comes out as +5.41 mm/s.", "By Löwdin's projections in the DFT code, Au's d orbitals hold 9.72 electrons, and dxy + dx²−y² − (dxz + dyz)/2 − dz² is −0.01, with z along the axis of Vzz. These counts move charge from anions to cations, so they compare only between sites with like neighbours, and to about 0.03 electron. A positive imbalance makes Vzz more positive, but uneven p orbitals, which aren't counted, often outweigh it.", "The isomer shift is against a source in Pt, from the density at the nucleus by a straight line that is fitted to the measured shifts of 12 sites. It misses those by nearly a fifth of their range, so the shift isn't given as a value."]}, "run_times": {"this_property": ["r²SCAN single point with electric field gradients (10 atoms, 1,920 k-points): 94 s on 16 vCPUs (Intel Xeon).", "r²SCAN single point with electric field gradients on a coarser k-mesh as a check (10 atoms, 960 k-points): 2.3 min on 4 vCPUs (Intel Xeon).", "r²SCAN single point (10 atoms, 450 k-points): 20 s on 16 vCPUs (AMD EPYC).", "Together these used 40 vCPU-minutes."]}}